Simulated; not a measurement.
{"formula": "Ba2Pt5Au5", "space_group": "Pmmm", "property": "Bader charges", "method": {"name": "r²SCAN, with Bader's analysis of the density", "program": "our DFT code", "known_error": "In our tests on over 100 crystals, our DFT code's and VASP's mean charges of an element differed by 0.01 e in the median, and by about 0.3 e at most, in perchlorates, where our DFT code's match a calculation with all the electrons."}, "notes": ["A Bader charge is not an oxidation state: in a salt it's usually smaller, and in an alloy it also counts how the atoms share the space.", "Our own script averages the atoms' charges, and gives any maximum of the density on a bond between two like atoms of a non-metal or metalloid to those atoms.", "Electrons between the atoms, as in an electride, count as an atom's unless the density has a maximum there.", "The values leave out spin–orbit coupling."], "values": {"mean_charges_e": {"Ba": 1.41, "Pt": -0.34, "Au": -0.23}, "mean_basin_volumes_Å3": {"Ba": 23.4, "Pt": 20.6, "Au": 19.5}}, "structure": {"cell": {"a": 4.479, "b": 5.621, "c": 9.823}, "sites": [["Ba", "1a", 0, 0, 0], ["Ba", "1g", 0, 0.5, 0.5], ["Pt", "1d", 0.5, 0, 0.5], ["Pt", "4v", 0.5, 0.2503, 0.2539], ["Au", "1f", 0.5, 0.5, 0], ["Au", "2q", 0, 0, 0.333], ["Au", "2r", 0, 0.5, 0.1743]], "relaxed_in": "r²SCAN", "starting_structure": "a calculated one from the Alexandria database"}, "ground_state": {"method": "r²SCAN", "program": "our DFT code", "energy_above_hull_meV_per_atom": 0, "magnetic_order": "none"}, "run_times": {"this_property": ["Our DFT code, r²SCAN single point with Bader charges (12 atoms, 360 k-points): 18 s on 16 vCPUs (AMD EPYC)."]}}